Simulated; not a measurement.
{"formula": "Mg2SnO4", "space_group": "Pbam", "property": "effective masses", "method": {"name": "r²SCAN without spin–orbit coupling or phonons, as the bare bands' conductivity masses, averaged over each edge's carriers at 300 K", "program": "The DFT code and BoltzTraP2 26.3.1", "known_error": "In our tests against HSE06 with spin–orbit coupling, r²SCAN's mean masses were 8% off for the electrons of 12 semiconductors and 13% off for the holes of nine, which were mostly too light."}, "notes": ["A carrier's mass is the harmonic mean over directions.", "The distance to the next band is the least at one k-point, among the states within 0.1 eV of the edge.", "Coordinates of k are in the reciprocal axes of the conventional cell.", "The remaining notes are on the crystal's structure and ground state.", "The gap in r²SCAN is typically 20 to 30% too narrow, by our tests."], "caution": "Some of these results are doubtful; see the notes after them.", "structure": {"cell": {"a": 5.149, "b": 9.828, "c": 3.069}, "sites": [["Mg", "4g", 0.0191, 0.288, 0], ["Sn", "2b", 0, 0, 0.5], ["O", "4g", 0.2097, 0.0886, 0], ["O", "4h", 0.2196, 0.8243, 0.5]], "relaxed_in": "r²SCAN", "starting_structure": "a calculated one from the Alexandria database"}, "values": {"electron_mass_mₑ": 0.34, "electron_masses_by_direction_mₑ": {"along b": 0.31, "along c": 0.31, "along a": 0.39}, "electron_density_of_states_mass_mₑ": 0.33, "effective_density_of_conduction_states_at_300_K_per_cm3": 4.8e+18, "conduction_bottom_at": "Γ", "distance_to_the_next_conduction_band_eV": 1.91, "hole_mass_mₑ": 1.9, "hole_masses_by_direction_mₑ": {"along b": 1.1, "along a": 2.3, "along c": 4.0}, "hole_density_of_states_mass_mₑ": 2.5, "effective_density_of_valence_states_at_300_K_per_cm3": 9.8e+19, "valence_top_at": "Γ", "distance_to_the_next_valence_band_eV": 0.15}, "ground_state": {"method": "r²SCAN", "program": "dft", "energy_above_hull_meV_per_atom": 43, "magnetic_order": "none"}, "notes_on_the_results": {"notes": ["HSE06 puts the valence top at zone-boundary point k = (0, 0, 0.5), so the holes' masses may differ from these.", "The remaining notes are on the crystal's structure and ground state.", "The crystal lies 43 meV per atom above another structure of this formula, one from Alexandria in space group P4_122."]}, "run_times": {"this_property": ["r²SCAN single point with band energies, 2 runs (14 atoms, 64 k-points): 16 s (bands at 70 k-points) and 16 s (bands at 94 k-points) on 4 vCPUs (AMD EPYC).", "r²SCAN single point with band energies, 4 runs (14 atoms, 64 k-points): from 8 s (bands at 275 k-points) to 12 s (bands at 320 k-points) on 16 vCPUs (AMD EPYC), summing to 39 s.", "BoltzTraP2, band interpolation and Boltzmann transport (14 atoms, 5 bands, 666 irreducible k-points): 26 s on 4 vCPUs (Intel Xeon).", "Together these used 14 vCPU-minutes."]}}